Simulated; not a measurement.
{"formula": "Mg4Se3S", "space_group": "Pmn2_1", "property": "point defect", "of": {"defect": "F on S's site"}, "method": {"name": "r²SCAN+rVV10 supercell at one k-point, searched from several starting structures in PBEsol, corrected for its size, and set against HSE06's band edges", "program": "VASP 6.6.1, with our DFT code for the band edges and the permittivity, and pydefect 0.10.1 for the correction", "known_error": "Twenty donors' levels were 0.15 eV from measured ones on average, but the seven deeper than 0.1 eV were 0.4 off and the worst 1.4; formation energies were 0.5 eV off for Schottky and Frenkel pairs, nearly all in halides, and a like calculation of neutral oxygen vacancies was 0.8 eV off."}, "notes": ["Charges from +1 to −1 were calculated, in a supercell of 48 atoms whose images lie 9.8 Å apart. There, at one mean-value k-point, away from Γ, VASP relaxed nine defect structures with PBEsol, and then, with r²SCAN+rVV10, the best at each charge that the defect held. A relaxation stops, often at its first step in the second functional, once it is predicted to gain under 4 meV more in the first or 8 meV in the second, and that gain is counted. One that runs out of steps may have up to 50 meV left. The size correction (after Kumagai and Oba) uses a static permittivity of 6.4 to 7.0 by axis.", "The remaining notes are on the crystal's structure and ground state.", "The gap in r²SCAN+rVV10 is typically 20 to 30% too narrow, by our tests."], "caution": "Some of these results are doubtful; see the notes after them.", "values": {"host_band_gap_eV": 3.86, "stable_charges": [1, 0, -1], "transition_levels": [{"charges": "+1/0", "above_valence_band_eV": 2.93, "below_conduction_band_eV": 0.93}, {"charges": "0/-1", "above_valence_band_eV": 3.33, "below_conduction_band_eV": 0.53}], "formation_energy_with_fermi_level_at_valence_band_top_eV": {"+1": -1.09, "0": 1.83, "-1": 5.17}, "formation_energy_with_fermi_level_in_mid_gap_eV": 0.84, "growth_for_these_energies": {"favours_the_defect": "most", "chemical_potentials_from_elements_at_0_K_eV": {"F": -5.81, "S": -3.4}, "in_equilibrium_with": ["the phases into which the crystal would decompose, in its place", "elemental Mg", "solid MgSe from the Materials Project", "solid MgF₂ from the Materials Project"]}, "unpaired_electrons": {"+1": 0, "0": 1, "-1": 0}, "capture_of_a_carrier": {"charge_before": 0, "captures": "hole", "zero_phonon_line_eV": 2.93, "relaxation_energy_eV": 0.92, "mean_phonon_energy_meV": 30, "huang_rhys_factor": 30.6, "classical_barrier_to_nonradiative_capture_eV": 1.09, "emission_peak_if_radiative_eV": 2.01, "emission_width_at_300_K_eV": 0.54}}, "structure": {"cell": {"a": 8.323, "b": 7.207, "c": 6.699}, "sites": [["Mg", "2a", 0, 0.1541, 0], ["Mg", "2a", 0, 0.8302, 0.4823], ["Mg", "4b", 0.2429, 0.6712, 0.0006], ["Se", "2a", 0, 0.163, 0.6161], ["Se", "4b", 0.2492, 0.3322, 0.1167], ["S", "2a", 0, 0.8316, 0.1162]], "relaxed_in": "r²SCAN+rVV10", "starting_structure": "a calculated one from the Alexandria database"}, "ground_state": {"method": "r²SCAN+rVV10", "program": "our DFT code", "energy_above_hull_meV_per_atom": 29, "magnetic_order": "none"}, "notes_on_the_results": {"notes": ["Aligned by the mean electrostatic potential, HSE06's valence-band top lies 0.36 eV below r²SCAN+rVV10's, and its conduction-band bottom 0.03 eV above r²SCAN+rVV10's, whose gap is 3.47 eV with the supercell's settings. Unless it is said below, a deep level stays put while those edges move, so its depth changes by that edge's shift.", "At a charge of +1, it has 3 Mg at 2.07 to 2.17 Å, where S had 4 Mg at 2.45 Å (of which 1 Mg is now 3.83 Å away), and lies 0.6 Å off the site, and one Mg atom has moved 0.8 Å away from the defect's site. At a charge of 0, with one unpaired electron and 36% of the atoms' spin on one Mg and one F, it has 3 Mg at 2.04 to 2.09 Å, where S had 4 Mg at 2.45 Å (of which 1 Mg is now 3.39 Å away), and lies 0.9 Å off the site. At a charge of −1, it has 3 Mg at 1.96 to 2.12 Å, where S had 4 Mg at 2.45 Å (of which 1 Mg is now 3.48 Å away), and lies 1.3 Å off the site.", "These energies put the crystal 29 meV per atom above its competing phases of other formulas, which is within the functional's error, so it is taken as level with them, which narrows the chemical potentials' range or fixes them.", "At a charge of 0 the defect can capture a hole from the valence-band top, which frees 2.93 eV. The atoms then move, by 4.6 amu^½ Å in mass-weighted distance, and give 0.92 eV to phonons, so the emission peaks at 2.01 eV. Of that relaxation, 0.16 eV is the correction for the cell's size, mostly for the ions' polarisation beyond it. The motion and its forces are only those within the cell. By the forces that set off that motion, the phonons' mean energy is 30 meV, and so the Huang–Rhys factor is 31. That makes the band 0.39 eV wide at half its height in the cold, and 0.54 eV at 300 K. The two states' parabolas cross 1.1 eV up, which is the classical barrier to capture without light. Any error in HSE06's gap passes into these energies. Stiff modes rule the phonons' mean energy, so the Huang–Rhys factor is a lower bound. The hole is taken from its band's edge, though by this method it first traps itself in this crystal, by 0.28 eV, which would lower the zero-phonon line by as much. In our tests in GaN, this method's emission peaks were 0.15 to 0.9 eV too low.", "F₂ is taken as no richer than at 1000 K and 1 bar, and all else is at 0 K. With the Fermi level less than 1.09 eV above the valence-band top its energy is below zero, so it would form until it had pushed the Fermi level back.", "Only the nearest neighbours are listed, so longer bonds may be left out. HSE06 often makes so wide a gap too narrow, by a few tenths of an eV or, in the widest, by over 2 eV, so levels may lie further from one edge or both than is given, and one just inside the true gap may be missed. The edges' error also passes into the formation energies of charged states, and of those with a shallow or localised carrier.", "The remaining notes are on the crystal's structure and ground state.", "Learned potentials relaxed some other structures of this formula and put them higher, and DFT didn't calculate them, so one may still be lower."]}, "run_times": {"this_property": ["Our DFT code, r²SCAN single point, 2 runs (16 atoms): 16 s (24 k-points) and 39 s (96 k-points) on 4 vCPUs (AMD EPYC).", "Our DFT code, r²SCAN single point with band energies (16 atoms, 24 k-points, bands at 72 k-points): 21 s on 16 vCPUs (AMD EPYC).", "Our DFT code, r²SCAN single point with band energies, 3 runs (16 atoms): from 16 s (24 k-points, bands at 5 k-points) to 25 s (54 k-points, bands at 4 k-points) on 4 vCPUs (AMD EPYC), summing to 60 s.", "Our DFT code, HSE06 single point (16 atoms, 3×3×3 k-mesh): 69 s on 16 vCPUs (AMD EPYC).", "Our DFT code, r²SCAN DFPT Γ-point phonons, permittivity and Born charges with their ground state (16 atoms, 24 k-points, further k-points of its own for the field's response): 83 s on 16 vCPUs (AMD EPYC).", "pydefect, finite-size charge corrections, 10 runs: 2 to 3 s each on 4 vCPUs (Intel Xeon), summing to 22 s.", "Its runs, timed or not, include those on the perfect crystal, and any on an element, but not those behind its hull of competing phases."]}}